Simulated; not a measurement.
{"formula": "ZrZn8", "space_group": "I4/mmm", "property": "electric field gradients and quadrupole couplings", "method": {"name": "r²SCAN", "program": "dft", "known_error": "In our tests on 74 crystals, 83 quadrupole couplings of various elements lay typically 10% from the measured ones, and within 25% four times in five, though small ones can be far off."}, "notes": ["The gradients are for atoms at rest. Vzz is the tensor's principal value of largest size. A coupling is the size of eQVzz/h, for the isotope's tabulated quadrupole moment Q (Stone, IAEA, INDC(NDS)-0833, 2021). A site's number counts its element's sites in the structure's order."], "caution": "Some of these results are doubtful; see the notes after them.", "structure": {"cell": {"a": 8.294, "c": 3.957}, "sites": [["Zr", "2a", 0, 0, 0], ["Zn", "8h", 0.3217, 0.3217, 0], ["Zn", "8i", 0.3416, 0, 0]], "relaxed_in": "r²SCAN", "starting_structure": "a calculated one from the Alexandria database"}, "values": {"sites": {"Zr": {"Vzz_1e21_V_per_m2": -0.9, "asymmetry": 0.0, "isotope": "91Zr", "quadrupole_coupling_size_MHz": 3.84, "highest_NQR_line_MHz": 1.15}, "Zn1": {"Vzz_1e21_V_per_m2": 3.1, "asymmetry": 0.26, "Vzz_axis": "at right angles to c", "isotope": "67Zn", "quadrupole_coupling_size_MHz": 9.16, "highest_NQR_line_MHz": 2.71}, "Zn2": {"Vzz_1e21_V_per_m2": -2.32, "asymmetry": 0.04, "Vzz_axis": "at right angles to c (along its bonds to Zn and Zr)", "isotope": "67Zn", "quadrupole_coupling_size_MHz": 6.83, "highest_NQR_line_MHz": 2.05}}}, "ground_state": {"method": "r²SCAN", "program": "dft", "energy_above_hull_meV_per_atom": 86, "magnetic_order": "none"}, "notes_on_the_results": {"notes": ["At Zr, a coarser mesh of k-points may change the gradient by up to a quarter, or by 0.04 × 10²¹ V/m² where it is small."]}, "run_times": {"this_property": ["r²SCAN single point with electric field gradients (9 atoms, 3,000 k-points): 36 s on 16 vCPUs (Intel Xeon).", "r²SCAN single point with electric field gradients (9 atoms, 1,440 k-points): 42 s on 4 vCPUs (Intel Xeon).", "Together these used 12 vCPU-minutes."]}}